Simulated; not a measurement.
{"formula": "Na2HoMoO4(PO4)", "space_group": "Ibca", "property": "refractive index and optical absorption", "method": {"name": "r²SCAN by independent particles, moved to HSE06's gap, without excitons, local fields, phonons or spin–orbit coupling", "program": "our DFT code", "known_error": "We have no test with 4f electrons held in the core, and in our tests on 54 other crystals with direct gaps over 1.2 eV, it missed the refractive index measured below the gap by 3% on average."}, "notes": ["The 4f electrons of Ho are held in the core, so every transition from or to them is missing, and the real crystal can absorb light below these onsets.", "The onsets share the error of HSE06's gap. In our tests on 35 oxides of early transition metals to which it gave over 4 eV, HSE06's gap was always wider than the measured one, mostly an edge of absorption, by 1.0 eV on average.", "Coordinates of k are in the reciprocal axes of the conventional cell.", "The remaining notes are on the crystal's structure and ground state.", "Ho is calculated as trivalent, with its 4f electrons held in the core, so their moment and levels are left out. Its PAW file is pslibrary's, regenerated with an added f projector that was set by agreement with VASP.", "The gap in r²SCAN is usually too narrow, but the 4f levels that are left out, above all Pr's and Tb's, can really lie inside a wide gap, and make the real one narrower still."], "values": {"refractive_index_at_long_wavelengths": 1.74, "electronic_permittivity": 3.02, "refractive_index_at_589_nm": 1.76, "refractive_index_at_589_nm_by_polarisation": {"along a": 1.74, "along b": 1.79, "along c": 1.76}, "birefringence_at_long_wavelengths": 0.045, "birefringence_at_589_nm": 0.047, "abbe_number": 40, "onset_of_direct_absorption_at_1_per_μm_eV": 5.78, "onset_above_band_gap_eV": 0.03, "onset_of_direct_absorption_at_10_per_μm_eV": 6.04, "direct_absorption_at_589_nm_per_μm": 0, "efficiency_of_an_ideal_solar_cell_0.5_μm_thick_by_direct_absorption_percent": 0.0}, "structure": {"cell": {"a": 6.847, "b": 12.029, "c": 17.937}, "sites": [["Na", "16f", 0.0086, 0.0544, 0.1538], ["Ho", "8d", 0.25, 0.3207, 0], ["Mo", "8e", 0, 0.25, 0.3222], ["P", "8d", 0.25, 0.0679, 0], ["O", "16f", 0.0375, 0.1297, 0.7687], ["O", "16f", 0.0743, 0.1477, 0.0073], ["O", "16f", 0.2108, 0.228, 0.3788], ["O", "16f", 0.2391, 0.0082, 0.5685]], "relaxed_in": "r²SCAN", "starting_structure": "a calculated one from the Materials Project"}, "ground_state": {"method": "r²SCAN", "program": "our DFT code", "energy_above_hull_meV_per_atom": 21, "magnetic_order_without_4f_moments": "none"}, "notes_on_the_results": {"notes": ["Every transition is moved up by 1.12 eV, which makes the least direct gap 5.75 eV, as in HSE06. That is also its band gap.", "The transition across r²SCAN's least direct gap, at the zone-boundary point k = (0, 0, 1), is weak: its Kane energy 2|p|²/m is 0.15 eV, as a mean over polarisations (0.46 along a, 0.00 along b and 0.00 along c). That is summed over the 2 transitions within about 0.03 eV of the lowest. The first transition at that point whose mean Kane energy is 1 eV or more lies 0.49 eV higher.", "Some polarisation reaches 1 per μm at 5.75 eV, and at 5.85 eV all of them do, a spread of 0.10 eV. By axis, it is first reached at 5.75 eV along a, 5.85 eV along b and 5.78 eV along c.", "Up to 13 eV, the mean ε₂, smoothed by 0.1 eV, has peaks of 4.6 at 6.4 eV, 2.6 at 8.5 eV, 4.1 at 9.5 eV and 3.4 at 11.1 eV."]}, "run_times": {"this_property": ["Our DFT code, HSE06 single point with band energies (52 atoms, 16 k-points, bands at 4 k-points): 5.0 min on 32 vCPUs (AMD EPYC).", "Our DFT code, r²SCAN single point with independent-particle optics (52 atoms, 24 k-points, 12-point k-mesh for the optics, 389 bands, k·p interpolation between the k-points): 63 s on 16 vCPUs (AMD EPYC).", "Our DFT code, r²SCAN single point with independent-particle optics (52 atoms, 24 k-points, 1 k-point for the optics, 138 empty bands): 42 s on 16 vCPUs (Intel Xeon).", "Together these used 3.1 vCPU-hours."]}}